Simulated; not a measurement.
{"formula": "K2Na4Fe2O5", "space_group": "P4_2/mnm", "property": "phonon spectrum", "method": {"name": "harmonic phonons by finite displacements in r²SCAN+U", "program": "Our DFT code for the forces and phonopy 4.13 for the interpolation, with our own scripts for the force constants and sums", "known_error": "In our tests of r²SCAN, 11 of 136 crystals with a measured structure had an imaginary mode, and in 7 crystals whose lowest mode was at 20i to 73i cm⁻¹, VASP's lay within 9 cm⁻¹ of it."}, "notes": ["The force constants are from frozen waves at 8 distinct wavevectors, on a superlattice that is at least 12 Å across.", "Its magnetic state has less symmetry than its space group, as has any distortion that comes with it, which can split modes, and where it makes two kinds of one named point, the softer is listed.", "The LO–TO splitting is from Born charges and ε∞ found by perturbation theory in our DFT code with PBEsol+U, on the crystal as relaxed in PBEsol+U, with a U of 3.5 eV on Fe, so the longitudinal modes and the highest frequency are less sure than the rest.", "The optical frequencies at Γ are without the shift of the longitudinal modes.", "The zone's boundary is listed only where a wave doubles the cell.", "The dispersion's lines are in the reciprocal axes of the conventional cell, and run from Γ up to the wave that doubles the primitive cell. A point with * is interpolated, which is least sure for the lowest branches, and can make a real mode imaginary. At ζ = 0 the longitudinal modes have their shift for that direction. The moments make some equivalent directions unlike. Each line is only one of those, and its indices don't say which.", "A negative frequency is an imaginary one.", "The remaining notes are on the crystal's structure and ground state.", "In our tests on oxides, the gap in r²SCAN with a U missed measured ones by 0.5 eV on average, and was about as often too wide as too narrow.", "r²SCAN+U can choose the wrong magnetic order, or give one to a crystal that really has none."], "caution": "Some of these results are doubtful; see the notes after them.", "structure": {"cell": {"a": 6.365, "c": 10.355}, "sites": [["K", "4f", 0.3101, 0.3101, 0], ["Na", "4d", 0, 0.5, 0.25], ["Na", "4e", 0, 0, 0.2228], ["Fe", "4g", 0.2088, 0.7912, 0], ["O", "2a", 0, 0, 0], ["O", "8j", 0.2118, 0.2118, 0.3358]], "relaxed_in": "r²SCAN+U (U = 2.5 eV on Fe)", "starting_structure": "a calculated one from the Materials Cloud three-dimensional crystals database, as copied in the data set Massive Atomic Diversity"}, "values": {"has_imaginary_modes": true, "most_imaginary_frequency_cm-1": -36, "most_imaginary_at": "Γ", "highest_frequency_cm-1": 741, "optical_frequencies_at_gamma_cm-1": [-36, -36, -28, 41, 41, 68, 68, 73, 77, 78, 82, 82, 83, 94, 106, 106, 118, 120, 127, 128, 128, 128, 139, 150, 150, 151, 156, 156, 166, 170, 175, 180, 180, 180, 191, 191, 197, 199, 199, 200, 200, 212, 214, 217, 217, 217, 222, 222, 231, 236, 247, 247, 252, 263, 270, 276, 294, 294, 305, 307, 312, 312, 318, 350, 365, 601, 601, 634, 639, 643, 643, 666, 693, 730, 730], "highest_longitudinal_frequency_at_gamma_cm-1": 738, "frequencies_at_zone_boundary_cm-1": {"X": [-35, -35, 26, 26, 58, 58, 66, 66, 82, 82, 86, 86, 98, 98, 109, 109, 117, 117, 120, 120, 121, 121, 128, 128, 140, 140, 145, 145, 151, 151, 153, 153, 163, 163, 171, 171, 179, 179, 180, 180, 188, 188, 196, 196, 214, 214, 217, 217, 227, 227, 239, 239, 243, 243, 264, 264, 272, 272, 273, 273, 299, 299, 309, 309, 315, 315, 361, 361, 616, 616, 635, 635, 640, 640, 666, 666, 738, 738], "M": [-28, -28, 11, 11, 50, 50, 81, 81, 85, 85, 99, 99, 102, 102, 106, 106, 114, 114, 128, 128, 133, 133, 138, 138, 141, 141, 143, 143, 148, 148, 162, 162, 171, 171, 181, 181, 183, 183, 188, 188, 191, 191, 200, 200, 205, 205, 209, 209, 209, 209, 226, 226, 235, 235, 244, 244, 280, 280, 283, 283, 305, 305, 307, 307, 314, 314, 358, 358, 605, 605, 633, 633, 646, 646, 658, 658, 740, 740], "A": [-14, -14, 30, 30, 49, 49, 80, 80, 87, 87, 96, 96, 98, 98, 112, 112, 116, 116, 117, 117, 138, 138, 142, 142, 148, 148, 148, 148, 155, 155, 158, 158, 160, 160, 170, 170, 179, 179, 180, 180, 194, 194, 201, 201, 206, 206, 215, 215, 220, 220, 226, 226, 240, 240, 250, 250, 259, 259, 279, 279, 300, 300, 312, 312, 318, 318, 363, 363, 605, 605, 628, 628, 647, 647, 663, 663, 740, 740], "R": [13, 13, 40, 40, 59, 59, 67, 67, 71, 71, 89, 89, 91, 91, 113, 113, 115, 115, 121, 121, 121, 121, 130, 130, 136, 136, 147, 147, 148, 148, 151, 151, 171, 171, 173, 173, 179, 179, 184, 184, 188, 188, 197, 197, 208, 208, 217, 217, 226, 226, 238, 238, 254, 254, 255, 255, 267, 267, 278, 278, 299, 299, 307, 307, 312, 312, 365, 365, 611, 611, 630, 630, 651, 651, 667, 667, 738, 738], "Z": [17, 17, 33, 33, 36, 36, 52, 52, 64, 64, 77, 77, 78, 78, 89, 89, 98, 98, 106, 106, 127, 127, 127, 127, 130, 130, 155, 155, 162, 162, 167, 167, 168, 168, 174, 174, 189, 189, 191, 191, 196, 196, 200, 200, 201, 201, 215, 215, 228, 228, 228, 228, 246, 246, 254, 254, 275, 275, 291, 291, 293, 293, 306, 306, 313, 313, 370, 370, 601, 601, 643, 643, 646, 646, 710, 710, 730, 730]}, "dispersion_cm-1": {"(ζ, 0, 0)": {"ζ = 0": [-36, -36, -28, 0, 0, 0, 41, 41, 68, 68, 73, 78, 82, 82, 83, 94, 101, 106, 111, 118, 120, 127, 128, 128, 128, 139, 150, 151, 151, 156, 159, 166, 170, 175, 180, 180, 191, 191, 191, 197, 199, 200, 200, 208, 212, 214, 217, 217, 217, 222, 231, 235, 236, 247, 252, 260, 263, 270, 276, 294, 305, 307, 312, 312, 313, 318, 350, 365, 601, 621, 634, 639, 643, 643, 666, 693, 730, 738], "ζ = 1/4*": [-35, -33, -27, 28, 39, 46, 62, 63, 69, 74, 80, 86, 91, 93, 95, 99, 101, 106, 113, 121, 121, 123, 124, 124, 126, 148, 148, 151, 151, 156, 159, 162, 166, 173, 175, 179, 182, 183, 183, 189, 193, 194, 197, 206, 208, 213, 218, 219, 227, 234, 235, 239, 241, 246, 250, 250, 265, 271, 274, 297, 300, 307, 308, 311, 311, 317, 354, 364, 606, 622, 631, 639, 642, 650, 653, 685, 734, 738], "ζ = 1/2": [-35, -35, 26, 26, 58, 58, 66, 66, 82, 82, 86, 86, 98, 98, 109, 109, 117, 117, 120, 120, 121, 121, 128, 128, 140, 140, 145, 145, 151, 151, 153, 153, 163, 163, 171, 171, 179, 179, 180, 180, 188, 188, 196, 196, 214, 214, 217, 217, 227, 227, 239, 239, 243, 243, 264, 264, 272, 272, 273, 273, 299, 299, 309, 309, 315, 315, 361, 361, 616, 616, 635, 635, 640, 640, 666, 666, 738, 738]}, "(ζ, ζ, 0)": {"ζ = 0": [-36, -36, -28, 0, 0, 0, 41, 41, 68, 68, 73, 78, 82, 82, 83, 94, 101, 106, 111, 118, 120, 127, 128, 128, 128, 139, 150, 151, 151, 156, 159, 166, 170, 175, 180, 180, 191, 191, 191, 197, 199, 200, 200, 208, 212, 214, 217, 217, 217, 222, 231, 235, 236, 247, 252, 260, 263, 270, 276, 294, 305, 307, 312, 312, 313, 318, 350, 365, 601, 621, 634, 639, 643, 643, 666, 693, 730, 738], "ζ = 1/4*": [-32, -30, -28, 36, 49, 50, 55, 76, 80, 85, 88, 89, 94, 96, 97, 109, 109, 111, 114, 116, 119, 122, 125, 126, 133, 143, 149, 153, 154, 155, 158, 159, 159, 171, 176, 178, 183, 185, 187, 187, 194, 195, 198, 206, 208, 210, 212, 213, 219, 226, 234, 237, 239, 248, 248, 261, 262, 273, 276, 289, 299, 304, 309, 310, 314, 318, 356, 363, 604, 620, 630, 639, 644, 645, 651, 678, 735, 741], "ζ = 1/2": [-28, -28, 11, 11, 50, 50, 81, 81, 85, 85, 99, 99, 102, 102, 106, 106, 114, 114, 128, 128, 133, 133, 138, 138, 141, 141, 143, 143, 148, 148, 162, 162, 171, 171, 181, 181, 183, 183, 188, 188, 191, 191, 200, 200, 205, 205, 209, 209, 209, 209, 226, 226, 235, 235, 244, 244, 280, 280, 283, 283, 305, 305, 307, 307, 314, 314, 358, 358, 605, 605, 633, 633, 646, 646, 658, 658, 740, 740]}, "(0, 0, ζ)": {"ζ = 0": [-36, -36, 0, 0, 0, 41, 41, 68, 68, 73, 77, 78, 82, 82, 83, 89, 94, 106, 106, 118, 120, 127, 128, 128, 128, 139, 150, 150, 153, 156, 156, 166, 170, 175, 180, 180, 180, 191, 191, 197, 199, 199, 200, 200, 212, 214, 217, 217, 222, 222, 231, 234, 236, 247, 247, 252, 263, 270, 276, 294, 294, 305, 307, 312, 312, 318, 365, 370, 601, 601, 634, 643, 643, 666, 693, 713, 730, 730], "ζ = 1/4*": [-22, -22, 14, 14, 38, 40, 40, 61, 61, 72, 77, 78, 81, 81, 85, 91, 93, 106, 106, 111, 121, 127, 127, 129, 129, 134, 153, 153, 157, 157, 157, 169, 175, 175, 176, 178, 179, 190, 191, 191, 200, 200, 201, 201, 204, 207, 216, 216, 225, 225, 230, 230, 243, 247, 247, 260, 262, 278, 278, 294, 294, 303, 303, 313, 313, 314, 367, 370, 601, 601, 637, 643, 643, 658, 701, 713, 730, 730], "ζ = 1/2": [17, 17, 33, 33, 36, 36, 52, 52, 64, 64, 77, 77, 78, 78, 89, 89, 98, 98, 106, 106, 127, 127, 127, 127, 130, 130, 155, 155, 162, 162, 167, 167, 168, 168, 174, 174, 189, 189, 191, 191, 196, 196, 200, 200, 201, 201, 215, 215, 228, 228, 228, 228, 246, 246, 254, 254, 275, 275, 291, 291, 293, 293, 306, 306, 313, 313, 370, 370, 601, 601, 643, 643, 646, 646, 710, 710, 730, 730]}}, "density_of_states": {"bin_width_cm-1": 40, "percent_of_modes": [3, 7, 13, 15, 16, 11, 9, 9, 1, 2, 0, 0, 0, 0, 0, 5, 5, 1, 3], "percent_imaginary": 2.1}, "mean_frequency_cm-1": null, "zero_point_energy_meV_per_atom": null, "vibrational_entropy_J_per_K_mol_atoms": null, "isochoric_heat_capacity_J_per_K_mol_atoms": null}, "ground_state": {"method": "r²SCAN+U", "program": "our DFT code", "energy_above_hull_meV_per_atom": 17, "magnetic_order": "antiferromagnetic"}, "notes_on_the_results": {"notes": ["There are imaginary modes at 5 of the 8 wavevectors that were calculated. The lowest calculated mode is 36i cm⁻¹ at Γ. It has 63% of its kinetic energy on K and 21% on O, and moves the atoms mostly along c. K moves furthest. So the crystal would distort at 0 K, unless zero-point motion prevents it. Heat can make such a structure stable, which harmonic phonons can't show.", "The sums over the modes don't count as values, since they need every mode to be real. With every imaginary mode, which is 2.1% of all, taken as a real one of the same size, the sums over the zone give a mean frequency of 236 cm⁻¹, a zero-point energy of 44.0 meV per atom, and at 298 K an entropy of 30.6 and a heat capacity of 21.7 J/(K·mol of atoms). The lowest gap in the spectrum runs from 318 to 350 cm⁻¹.", "The forces are those of its calculated antiferromagnetic order at 0 K.", "The remaining notes are on the crystal's structure and ground state.", "The lowest calculated mixture of competing phases rests on the fitted energy of Fe, with which that metal's compounds are usually off by 0.1 eV for each of its atoms, and seldom by over 0.3. Alloys and other metal-rich compounds of Fe are left out in r²SCAN+U, and one of them might lower the mixture."]}, "run_times": {"this_property": ["Our DFT code, r²SCAN+U single point, 105 runs (spin-polarised): from 29 s (26 atoms, 64 k-points) to 2.4 min (52 atoms, 32 k-points) on 16 vCPUs, summing to 2.2 h.", "Our DFT code, PBEsol+U single point, 2 runs (26 atoms, 36 k-points, spin-polarised): 37 to 44 s each on 4 vCPUs (AMD EPYC).", "Our DFT code, PBEsol+U single point (26 atoms, 100 k-points, spin-polarised): 26 s on 16 vCPUs (AMD EPYC).", "Our DFT code, PBEsol+U search for the lowest filling of the orbitals (26 atoms, 8 k-points, spin-polarised, light settings): 22 s on 4 vCPUs (AMD EPYC).", "Our DFT code, PBEsol+U relaxation (26 atoms, 36 k-points, spin-polarised, 5 steps): 22 s on 16 vCPUs (AMD EPYC).", "Our DFT code, PBEsol+U single point with band energies, 2 runs (26 atoms, 100 k-points, spin-polarised): 25 s (bands at 10 k-points) and 37 s (bands at 39 k-points) on 16 vCPUs (AMD EPYC).", "Our DFT code, PBEsol+U DFPT permittivity and Born charges with their ground state (26 atoms, 36 k-points, further k-points of its own for the field's response, spin-polarised): 70 s on 16 vCPUs (AMD EPYC).", "phonopy, phonon spectrum and thermal properties from given force constants (26 atoms): 7 s on 4 vCPUs (AMD EPYC).", "phonopy, phonon density of states from given force constants (26 atoms): 3 s on 4 vCPUs (AMD EPYC).", "phonopy, phonon dispersion from given force constants (26 atoms): 2 s on 4 vCPUs (AMD EPYC).", "Together these used 37 vCPU-hours."]}}